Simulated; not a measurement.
{"formula": "Sr2IrPt3Sb4", "space_group": "P-4m2", "property": "plasma frequency and Fermi velocity", "method": {"name": "r²SCAN", "program": "The DFT code and BoltzTraP2 26.3.1", "known_error": "In our tests on 28 metals, its plasma frequencies missed the measured ones by 13% in the median and were mostly too high, most of all in the magnets Fe and FeSn, at 1.7 and 2.6 times the measured."}, "notes": ["BoltzTraP2 interpolated the bands from 594 irreducible k-points. The sums over the Fermi surface are at 300 K, without spin–orbit coupling. The plasma frequency is Drude's, unscreened. All electrons are taken to have one mean free path λ, which isn't calculated. Correlations that make electrons heavier are left out."], "values": {"plasma_frequency_eV": 4.04, "rms_fermi_velocity_1e5_m_per_s": 5.16, "resistivity_times_mean_free_path_1e-16_ohm_m2": 16.9, "lowest_plasma_frequency_eV": 2.49, "highest_plasma_frequency_eV": 4.62, "resistivity_times_mean_free_path_along_best_axis_1e-16_ohm_m2": 12.5, "resistivity_times_mean_free_path_along_worst_axis_1e-16_ohm_m2": 57.0}, "structure": {"cell": {"a": 4.693, "c": 10.515}, "sites": [["Sr", "2g", 0, 0.5, 0.2437], ["Ir", "1a", 0, 0, 0], ["Pt", "1b", 0.5, 0.5, 0], ["Pt", "2g", 0, 0.5, 0.6259], ["Sb", "1c", 0.5, 0.5, 0.5], ["Sb", "1d", 0, 0, 0.5], ["Sb", "2g", 0, 0.5, 0.8775]], "relaxed_in": "r²SCAN", "starting_structure": "a calculated one from the Alexandria database"}, "ground_state": {"method": "r²SCAN", "program": "dft", "energy_above_hull_meV_per_atom": 66, "magnetic_order": "none"}, "notes_on_the_results": {"notes": ["The plasma frequency is 4.62 eV in the ab plane and 2.49 along c, with a root mean square of 4.04. On their own k-mesh, these sums have 0.54 states per eV and atom at the Fermi level.", "The resistivity times λ is 12.5 × 10⁻¹⁶ Ω m² in the ab plane and 57.0 along c, with a harmonic mean of 16.9."]}, "run_times": {"this_property": ["r²SCAN single point with band energies (10 atoms, 196 k-points, bands at 40 k-points): 20 s on 4 vCPUs (AMD EPYC).", "r²SCAN single point with band energies, 6 runs (10 atoms, 196 k-points): from 18 s (bands at 105 k-points) to 49 s (bands at 228 k-points) on 16 vCPUs, summing to 3.3 min.", "BoltzTraP2, band interpolation and Boltzmann transport, 4 runs (10 atoms): from 5 s (5 bands, 40 irreducible k-points) to 9 s (6 bands, 594 irreducible k-points) on 4 vCPUs (Intel Xeon), summing to 28 s.", "Together these used 56 vCPU-minutes."]}}